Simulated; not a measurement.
{"formula": "NaS2", "space_group": "I-42d", "property": "point defect", "of": {"defect": "Cl on S's site", "site": ["S", "16e", 0.0325, 0.2531, 0.2968]}, "method": {"name": "r²SCAN supercell at one k-point, searched from several starting structures in PBEsol, corrected for its size, and set against HSE06's band edges", "program": "VASP 6.6.1, with our DFT code for the band edges and the permittivity, and pydefect 0.10.1 for the correction", "known_error": "Twenty donors' levels were 0.15 eV from measured ones on average, but the seven deeper than 0.1 eV were 0.4 off and the worst 1.4, and localised holes were up to 0.8 eV too deep; formation energies were 0.5 eV off for Schottky and Frenkel pairs, nearly all in halides, and a like calculation of neutral oxygen vacancies was 0.8 eV off."}, "notes": ["The remaining notes are on the crystal's structure and ground state.", "The gap in r²SCAN is typically 20 to 30% too narrow, by our tests."], "caution": "Some of these results are doubtful; see the notes after them.", "structure": {"cell": {"a": 9.622, "c": 11.714}, "sites": [["Na", "8c", 0, 0, 0.1747], ["Na", "8d", 0.2708, 0.25, 0.125], ["S", "16e", 0.0325, 0.2531, 0.2968], ["S", "16e", 0.1171, 0.6468, 0.6483]], "relaxed_in": "r²SCAN", "starting_structure": "a measured one from the Crystallography Open Database"}, "values": {"host_band_gap_eV": 3.09, "stable_charges": [0, -1], "further_charges_may_be_stable": true, "transition_levels": [{"charges": "0/-1", "above_valence_band_eV": 1.69, "below_conduction_band_eV": 1.41, "kind": "hole localised at the defect"}], "formation_energy_with_fermi_level_at_valence_band_top_eV": {"0": 0.66, "-1": 2.35}, "formation_energy_with_fermi_level_in_mid_gap_eV": 0.66, "growth_for_these_energies": {"favours_the_defect": "most", "chemical_potentials_from_elements_at_0_K_eV": {"Cl": -2.09, "S": -0.01}, "in_equilibrium_with": ["solid Na₂S₅ from the Materials Project", "solid NaCl from the Materials Project"]}, "unpaired_electrons": {"0": 1, "-1": 0}, "capture_of_a_carrier": {"charge_before": 0, "captures": "electron", "zero_phonon_line_eV": 1.4, "relaxation_energy_eV": 0.47, "mean_phonon_energy_meV": 41, "huang_rhys_factor": 11.6, "classical_barrier_to_nonradiative_capture_eV": 0.46, "emission_peak_if_radiative_eV": 0.93, "emission_width_at_300_K_eV": 0.4}}, "ground_state": {"method": "r²SCAN", "program": "our DFT code", "energy_above_hull_meV_per_atom": 0, "magnetic_order": "none"}, "notes_on_the_results": {"notes": ["Charges from +1 to −1 were calculated, in a supercell of 48 atoms whose images lie 9.6 Å apart. There, at one mean-value k-point, away from Γ, VASP relaxed 13 defect structures with PBEsol, and then, with r²SCAN, the best at each charge that the defect held. A relaxation stops, often at its first step in the second functional, once it is predicted to gain under 4 meV more in the first or 8 meV in the second, and that gain is counted. One that runs out of steps may have up to 50 meV left. The size correction (after Kumagai and Oba) uses a static permittivity of 8.0 to 8.7 by axis. Of two sites it is on the one that is lowest at a charge of +1, by 0.43 eV in PBEsol. Its other charges were started only there, and on another site its levels may differ.", "Aligned by the mean electrostatic potential, HSE06's valence-band top lies 0.46 eV below r²SCAN's, and its conduction-band bottom 0.33 eV above r²SCAN's, whose gap is 2.31 eV with the supercell's settings. Unless it is said below, a deep level stays put while those edges move, so its depth changes by that edge's shift.", "At the level (0/−1) the hole is localised on a bonded pair of S that were 2.05 Å apart. Its energy is taken from the orbital that it empties, in the distorted cell with that orbital filled, since r²SCAN would spread it out, and moves with the valence-band top from r²SCAN to HSE06. It isn't known whether the defect can turn positive, since no starting structure put a second hole into the first one's distortion.", "At a charge of −1, it has 5 Na at 2.69 to 2.97 Å, where S had 1 S at 2.08 Å and 4 Na at 2.83 to 3.05 Å (of which 1 S is now 3.54 Å away), and lies 0.4 Å off the site, and one S atom has moved 1.1 Å away from the defect's site. At a charge of 0 the defect has the localised hole. It is shared by two S that were already bonded, and hold 40% and 34% of its orbital. Their bond shortens from 2.05 to 1.97 Å. The first S's 2 bonds to Na, of 2.86 to 3.26 Å, lengthen by between 0.13 and 0.18 Å.", "At a charge of 0 the defect can capture an electron from the conduction-band bottom, which frees 1.40 eV. The atoms then move, by 2.9 amu^½ Å in mass-weighted distance, and give 0.47 eV to phonons, so the emission peaks at 0.93 eV. Of that relaxation, 0.19 eV is the correction for the cell's size, mostly for the ions' polarisation beyond it. The motion and its forces are only those within the cell. By the forces that set off that motion, the phonons' mean energy is 41 meV, and so the Huang–Rhys factor is 12. That makes the band 0.33 eV wide at half its height in the cold, and 0.40 eV at 300 K. The two states' parabolas cross 0.46 eV up, which is the classical barrier to capture without light. Any error in HSE06's gap passes into these energies. Stiff modes rule the phonons' mean energy, so the Huang–Rhys factor is a lower bound. The electron is taken from its band's edge, though by this method it first traps itself in this crystal, by 0.69 eV, which would lower the zero-phonon line by as much. In our tests in GaN, this method's emission peaks were 0.15 to 0.9 eV too low.", "These further numbers aren't settled. A state at a charge of +1 isn't counted, since this method can't put a further, loosely held hole on the same footing as the trapped first one. If it is counted, then by r²SCAN's own states, at +1, 0 and −1, without the trapped one, (+1/0) lies 0.36 eV above the valence-band top.", "By this method a hole also traps itself in the perfect crystal, by 0.40 eV, so no more than the rest of its depth binds it to the defect.", "Cl₂ is taken as no richer than at 1000 K and 1 bar, and all else is at 0 K. With the Fermi level less than 0.74 eV below the conduction-band bottom its energy is below zero, so it would form until it had pushed the Fermi level back. The supercell's shape and volume were held, and the strain around this Cl reaches its images, so the formation energies may be too high or too low.", "Only the nearest neighbours are listed, so longer bonds may be left out. HSE06 often makes so wide a gap too narrow, by a few tenths of an eV or, in the widest, by over 2 eV, so levels may lie further from one edge or both than is given, and one just inside the true gap may be missed. The edges' error also passes into the formation energies of charged states, and of those with a shallow or localised carrier."]}, "run_times": {"this_property": ["Our DFT code, r²SCAN single point (24 atoms, 16 k-points): 11 s on 4 vCPUs (Intel Xeon).", "Our DFT code, HSE06 single point with band energies (24 atoms, 16 k-points, bands at 5 k-points): 3.3 min on 16 vCPUs (Intel Xeon).", "Our DFT code, r²SCAN single point with band energies (24 atoms, 45 k-points, bands at 4 k-points): 13 s on 4 vCPUs (Intel Xeon).", "Our DFT code, r²SCAN DFPT Γ-point phonons, permittivity and Born charges with their ground state (24 atoms, 3×3×3 k-mesh, further k-points of its own for the field's response): 56 s on 16 vCPUs (Intel Xeon).", "pydefect, finite-size charge corrections, 25 runs: 2 to 3 s each on 4 vCPUs, summing to 53 s.", "Its runs, timed or not, include those on the perfect crystal, and any on an element, but not those behind its hull of competing phases."]}}